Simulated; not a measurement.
{"material": "amorphous Hf₀.₉Sc₀.₁O₁.₆₇N₀.₁₉ on GaN", "family": "amorphous insulators on GaN and silicon carbide", "design": {"channel": "GaN", "host": "Hf", "guest": "Sc", "share": 0.1, "nitrogen": 0.1}, "what": "one periodic stack of partly crystallised Hf₀.₉Sc₀.₁O₁.₆₇N₀.₁₉ and GaN(0001), with two interfaces", "formula": "Ga120Hf34Sc4H18N128O71", "method": "Quenched from the melt with the learned potential PET-MAD, and partly relaxed in r²SCAN with the channel's inner planes held. The barriers use this stack's line-up, HSE06 edges for the channel, and dielectric-dependent PBE0 edges for the vibrating glass. The channel is two mirrored halves, whose backs are capped with hydrogen and face each other across a gap.", "check_against_measurements": {"summary": "Barriers for holes were compared with 18 photoemission values from three groups, mostly of simple oxides on GaN. A change of insulator within one group's values was 0.63 eV off, against 1.03 eV for predicting no change, but among the metal oxides alone it was hardly better than predicting no change. Barriers for electrons failed the same check (1.6 eV off, no better than no change), and oxynitrides, the interface's own dipole and the other properties are unchecked.", "properties": {"barrier for holes": {"bar": "missed, with an error in a change of 0.63 eV, where 0.5 was allowed and predicting no change gives 1.03", "least_change_taken_as_resolved": "0.65 eV"}}, "failed": {"barrier for electrons": "an error in a change of 1.63 eV, against a bar of 0.50 and 1.60 for predicting no change"}}, "known_limit": "Against 12 measured cases on GaN and SiC, ten of this method's conduction edges were within about 0.8 eV, as often high as low. MgO's was about 3 eV too low, and that of an oxide of Al and Ti 1.5 eV too high. So a change in the barrier for electrons between insulators was no better than predicting none.", "caveats": ["By our own rule, a cell is partly crystallised if its cations' strongest Bragg peak is over half a perfect crystal's. Glassy ones have 0.15 to 0.4 of it, and some lie between.", "The hybrid's gaps of these glasses can miss those of real films by about 2 eV either way. Silica's is 9.9 eV against a measured 8.9 (Afanas'ev and Stesmans, 2000), and MgO's barriers on GaN are 2.3 eV for holes and 0.1 for electrons, against a measured 1.2 and 2.8 (Supardan and colleagues, 2019)."], "against_photoemission": "This very pair wasn't compared. In the check's HfO₂ on GaN, the barrier for holes is 0.31 eV above the median of 2 series of measurements (whose values span 1.3 eV). Nitrogen moves the valence edge, and this design may miss by another amount.", "quench_ps": 13.8, "partly_crystallised": true, "strongest_bragg_peak_of_the_cations": 0.506, "barriers_ev": {"electrons": 1.277, "holes": 0.816}, "r2scan_gap_at_one_k_point_ev": 2.246, "largest_force_left_ev_angstrom": 0.117, "structure_from_learned_potential": {"lattice_angstrom": [[9.567, 5.524, 0.0], [-9.567, 5.524, 0.0], [0.0, 0.0, 44.519]], "sites_fractional": [["Ga", 0.0063, 0.5039, 0.6318], ["Ga", 0.1684, 0.8353, 0.6293], ["Ga", 0.9999, 0.9983, 0.6297], ["Ga", 0.1687, 0.3337, 0.6307], ["Ga", 0.335, 0.6703, 0.6291], ["Ga", 0.3331, 0.1664, 0.6317], ["Ga", 0.5029, 0.4986, 0.6296], ["Ga", 0.669, 0.8345, 0.6278], ["Ga", 0.5002, 0.999, 0.6301], ["Ga", 0.6684, 0.33, 0.631], ["Ga", 0.8368, 0.668, 0.6303], ["Ga", 0.8362, 0.1701, 0.63], ["N", 0.168, 0.6673, 0.6151], ["N", 0.3365, 0.0038, 0.6157], ["N", 0.1668, 0.1669, 0.6163], ["N", 0.3358, 0.5009, 0.6168], ["N", 0.5017, 0.8343, 0.6148], ["N", 0.5015, 0.3305, 0.6163], ["N", 0.6679, 0.6652, 0.6155], ["N", 0.8363, 0.0038, 0.6157], ["N", 0.6687, 0.1668, 0.6158], ["N", 0.8363, 0.4983, 0.6171], ["N", 0.9994, 0.833, 0.615], ["N", 0.0041, 0.3363, 0.6164], ["Ga", 0.1663, 0.6663, 0.5717], ["Ga", 0.3339, 0.0009, 0.5721], ["Ga", 0.1668, 0.1666, 0.5722], ["Ga", 0.3336, 0.5001, 0.5722], ["Ga", 0.4999, 0.8338, 0.5714], ["Ga", 0.5, 0.3322, 0.5722], ["Ga", 0.667, 0.6662, 0.5717], ["Ga", 0.8343, 0.001, 0.5717], ["Ga", 0.6668, 0.1668, 0.572], ["Ga", 0.8338, 0.4994, 0.5726], ["Ga", 0.9998, 0.8329, 0.5717], ["Ga", 0.0007, 0.3341, 0.5723], ["N", 0.0, 0.5, 0.5575], ["N", 0.1667, 0.8333, 0.5575], ["N", 0.0, 0.0, 0.5575], ["N", 0.1667, 0.3333, 0.5575], ["N", 0.3333, 0.6667, 0.5575], ["N", 0.3333, 0.1667, 0.5575], ["N", 0.5, 0.5, 0.5575], ["N", 0.6667, 0.8333, 0.5575], ["N", 0.5, 0.0, 0.5575], ["N", 0.6667, 0.3333, 0.5575], ["N", 0.8333, 0.6667, 0.5575], ["N", 0.8333, 0.1667, 0.5575], ["Ga", 0.0, 0.5, 0.5136], ["Ga", 0.1667, 0.8333, 0.5136], ["Ga", 0.0, 0.0, 0.5136], ["Ga", 0.1667, 0.3333, 0.5136], ["Ga", 0.3333, 0.6667, 0.5136], ["Ga", 0.3333, 0.1667, 0.5136], ["Ga", 0.5, 0.5, 0.5136], ["Ga", 0.6667, 0.8333, 0.5136], ["Ga", 0.5, 0.0, 0.5136], ["Ga", 0.6667, 0.3333, 0.5136], ["Ga", 0.8333, 0.6667, 0.5136], ["Ga", 0.8333, 0.1667, 0.5136], ["N", 0.1667, 0.6667, 0.4992], ["N", 0.3333, 1.0, 0.4992], ["N", 0.1667, 0.1667, 0.4992], ["N", 0.3333, 0.5, 0.4992], ["N", 0.5, 0.8333, 0.4992], ["N", 0.5, 0.3333, 0.4992], ["N", 0.6667, 0.6667, 0.4992], ["N", 0.8333, 1.0, 0.4992], ["N", 0.6667, 0.1667, 0.4992], ["N", 0.8333, 0.5, 0.4992], ["N", 0.0, 0.8333, 0.4992], ["N", 1.0, 0.3333, 0.4992], ["Ga", 0.1667, 0.6667, 0.4552], ["Ga", 0.3333, 1.0, 0.4552], ["Ga", 0.1667, 0.1667, 0.4552], ["Ga", 0.3333, 0.5, 0.4552], ["Ga", 0.5, 0.8333, 0.4552], ["Ga", 0.5, 0.3333, 0.4552], ["Ga", 0.6667, 0.6667, 0.4552], ["Ga", 0.8333, 1.0, 0.4552], ["Ga", 0.6667, 0.1667, 0.4552], ["Ga", 0.8333, 0.5, 0.4552], ["Ga", 0.0, 0.8333, 0.4552], ["Ga", 1.0, 0.3333, 0.4552], ["N", 0.0, 0.5, 0.4408], ["N", 0.1667, 0.8333, 0.4408], ["N", 0.0, 0.0, 0.4408], ["N", 0.1667, 0.3333, 0.4408], ["N", 0.3333, 0.6667, 0.4408], ["N", 0.3333, 0.1667, 0.4408], ["N", 0.5, 0.5, 0.4408], ["N", 0.6667, 0.8333, 0.4408], ["N", 0.5, 0.0, 0.4408], ["N", 0.6667, 0.3333, 0.4408], ["N", 0.8333, 0.6667, 0.4408], ["N", 0.8333, 0.1667, 0.4408], ["Ga", 0.0, 0.5, 0.3969], ["Ga", 0.1667, 0.8333, 0.3969], ["Ga", 0.0, 0.0, 0.3969], ["Ga", 0.1667, 0.3333, 0.3969], ["Ga", 0.3333, 0.6667, 0.3969], ["Ga", 0.3333, 0.1667, 0.3969], ["Ga", 0.5, 0.5, 0.3969], ["Ga", 0.6667, 0.8333, 0.3969], ["Ga", 0.5, 0.0, 0.3969], ["Ga", 0.6667, 0.3333, 0.3969], ["Ga", 0.8333, 0.6667, 0.3969], ["Ga", 0.8333, 0.1667, 0.3969], ["N", 0.1667, 0.6667, 0.3825], ["N", 0.3333, 1.0, 0.3825], ["N", 0.1667, 0.1667, 0.3825], ["N", 0.3333, 0.5, 0.3825], ["N", 0.5, 0.8333, 0.3825], ["N", 0.5, 0.3333, 0.3825], ["N", 0.6667, 0.6667, 0.3825], ["N", 0.8333, 1.0, 0.3825], ["N", 0.6667, 0.1667, 0.3825], ["N", 0.8333, 0.5, 0.3825], ["N", 0.0, 0.8333, 0.3825], ["N", 1.0, 0.3333, 0.3825], ["H", 0.3333, 1.0, 0.3596], ["H", 0.1667, 0.1667, 0.3596], ["H", 0.3333, 0.5, 0.3596], ["H", 0.5, 0.8333, 0.3596], ["H", 0.6667, 0.6667, 0.3596], ["H", 0.6667, 0.1667, 0.3596], ["H", 0.8333, 0.5, 0.3596], ["H", 0.0, 0.8333, 0.3596], ["H", 1.0, 0.3333, 0.3596], ["Ga", 0.0022, 0.5029, 0.0002], ["Ga", 0.1667, 0.8348, 0.9997], ["Ga", 0.9988, 0.9995, 0.0017], ["Ga", 0.1641, 0.3298, 0.0008], ["Ga", 0.336, 0.6676, 0.9994], ["Ga", 0.3311, 0.1662, 0.0047], ["Ga", 0.5008, 0.5012, 0.9987], ["Ga", 0.6657, 0.8292, 0.9983], ["Ga", 0.5018, 0.9978, 0.9997], ["Ga", 0.6654, 0.3323, 0.0022], ["Ga", 0.8328, 0.6665, 0.998], ["Ga", 0.8308, 0.1694, 0.0023], ["N", 0.1683, 0.6694, 0.0139], ["N", 0.3342, 0.998, 0.0144], ["N", 0.1635, 0.1661, 0.0162], ["N", 0.3321, 0.4977, 0.0138], ["N", 0.5009, 0.831, 0.0146], ["N", 0.5001, 0.3339, 0.0154], ["N", 0.669, 0.6654, 0.0144], ["N", 0.8309, 0.9999, 0.014], ["N", 0.6638, 0.166, 0.0155], ["N", 0.8342, 0.501, 0.0134], ["N", 0.998, 0.8316, 0.014], ["N", 0.0004, 0.3366, 0.015], ["Ga", 0.1673, 0.6672, 0.058], ["Ga", 0.3337, 0.9987, 0.0585], ["Ga", 0.1657, 0.1668, 0.0595], ["Ga", 0.3338, 0.5, 0.0578], ["Ga", 0.5003, 0.8327, 0.058], ["Ga", 0.5006, 0.3347, 0.0589], ["Ga", 0.6672, 0.6665, 0.0578], ["Ga", 0.832, 0.999, 0.0582], ["Ga", 0.6659, 0.1661, 0.0589], ["Ga", 0.834, 0.5009, 0.0581], ["Ga", 0.9993, 0.8323, 0.0581], ["Ga", 0.0006, 0.3341, 0.0587], ["N", 0.0, 0.5, 0.0727], ["N", 0.1667, 0.8333, 0.0727], ["N", 0.0, 0.0, 0.0727], ["N", 0.1667, 0.3333, 0.0727], ["N", 0.3333, 0.6667, 0.0727], ["N", 0.3333, 0.1667, 0.0727], ["N", 0.5, 0.5, 0.0727], ["N", 0.6667, 0.8333, 0.0727], ["N", 0.5, 0.0, 0.0727], ["N", 0.6667, 0.3333, 0.0727], ["N", 0.8333, 0.6667, 0.0727], ["N", 0.8333, 0.1667, 0.0727], ["Ga", 0.0, 0.5, 0.1167], ["Ga", 0.1667, 0.8333, 0.1167], ["Ga", 0.0, 0.0, 0.1167], ["Ga", 0.1667, 0.3333, 0.1167], ["Ga", 0.3333, 0.6667, 0.1167], ["Ga", 0.3333, 0.1667, 0.1167], ["Ga", 0.5, 0.5, 0.1167], ["Ga", 0.6667, 0.8333, 0.1167], ["Ga", 0.5, 0.0, 0.1167], ["Ga", 0.6667, 0.3333, 0.1167], ["Ga", 0.8333, 0.6667, 0.1167], ["Ga", 0.8333, 0.1667, 0.1167], ["N", 0.1667, 0.6667, 0.1311], ["N", 0.3333, 1.0, 0.1311], ["N", 0.1667, 0.1667, 0.1311], ["N", 0.3333, 0.5, 0.1311], ["N", 0.5, 0.8333, 0.1311], ["N", 0.5, 0.3333, 0.1311], ["N", 0.6667, 0.6667, 0.1311], ["N", 0.8333, 1.0, 0.1311], ["N", 0.6667, 0.1667, 0.1311], ["N", 0.8333, 0.5, 0.1311], ["N", 0.0, 0.8333, 0.1311], ["N", 1.0, 0.3333, 0.1311], ["Ga", 0.1667, 0.6667, 0.175], ["Ga", 0.3333, 1.0, 0.175], ["Ga", 0.1667, 0.1667, 0.175], ["Ga", 0.3333, 0.5, 0.175], ["Ga", 0.5, 0.8333, 0.175], ["Ga", 0.5, 0.3333, 0.175], ["Ga", 0.6667, 0.6667, 0.175], ["Ga", 0.8333, 1.0, 0.175], ["Ga", 0.6667, 0.1667, 0.175], ["Ga", 0.8333, 0.5, 0.175], ["Ga", 0.0, 0.8333, 0.175], ["Ga", 1.0, 0.3333, 0.175], ["N", 0.0, 0.5, 0.1894], ["N", 0.1667, 0.8333, 0.1894], ["N", 0.0, 0.0, 0.1894], ["N", 0.1667, 0.3333, 0.1894], ["N", 0.3333, 0.6667, 0.1894], ["N", 0.3333, 0.1667, 0.1894], ["N", 0.5, 0.5, 0.1894], ["N", 0.6667, 0.8333, 0.1894], ["N", 0.5, 0.0, 0.1894], ["N", 0.6667, 0.3333, 0.1894], ["N", 0.8333, 0.6667, 0.1894], ["N", 0.8333, 0.1667, 0.1894], ["Ga", 0.0, 0.5, 0.2334], ["Ga", 0.1667, 0.8333, 0.2334], ["Ga", 0.0, 0.0, 0.2334], ["Ga", 0.1667, 0.3333, 0.2334], ["Ga", 0.3333, 0.6667, 0.2334], ["Ga", 0.3333, 0.1667, 0.2334], ["Ga", 0.5, 0.5, 0.2334], ["Ga", 0.6667, 0.8333, 0.2334], ["Ga", 0.5, 0.0, 0.2334], ["Ga", 0.6667, 0.3333, 0.2334], ["Ga", 0.8333, 0.6667, 0.2334], ["Ga", 0.8333, 0.1667, 0.2334], ["N", 0.1667, 0.6667, 0.2477], ["N", 0.3333, 1.0, 0.2477], ["N", 0.1667, 0.1667, 0.2477], ["N", 0.3333, 0.5, 0.2477], ["N", 0.5, 0.8333, 0.2477], ["N", 0.5, 0.3333, 0.2477], ["N", 0.6667, 0.6667, 0.2477], ["N", 0.8333, 1.0, 0.2477], ["N", 0.6667, 0.1667, 0.2477], ["N", 0.8333, 0.5, 0.2477], ["N", 0.0, 0.8333, 0.2477], ["N", 1.0, 0.3333, 0.2477], ["H", 0.3333, 1.0, 0.2706], ["H", 0.1667, 0.1667, 0.2706], ["H", 0.3333, 0.5, 0.2706], ["H", 0.5, 0.8333, 0.2706], ["H", 0.6667, 0.6667, 0.2706], ["H", 0.6667, 0.1667, 0.2706], ["H", 0.8333, 0.5, 0.2706], ["H", 0.0, 0.8333, 0.2706], ["H", 1.0, 0.3333, 0.2706], ["O", 0.8387, 0.3049, 0.7238], ["O", 0.3988, 0.3109, 0.8446], ["Hf", 0.5084, 0.7583, 0.6998], ["O", 0.5215, 0.9887, 0.9593], ["Hf", 0.6661, 0.655, 0.9315], ["O", 0.3459, 0.6999, 0.6707], ["O", 0.6723, 0.8337, 0.8165], ["Hf", 0.4592, 0.4776, 0.8159], ["O", 0.0424, 0.5132, 0.6738], ["O", 0.8879, 0.7927, 0.8376], ["Hf", 0.4909, 0.3145, 0.9392], ["N", 0.1735, 0.8523, 0.7298], ["O", 0.2939, 0.4877, 0.9025], ["O", 0.6688, 0.3248, 0.6746], ["Hf", 0.138, 0.6467, 0.8128], ["O", 0.684, 0.7291, 0.719], ["O", 0.7239, 0.2938, 0.7793], ["O", 0.9481, 0.1355, 0.7873], ["N", 0.6594, 0.804, 0.9565], ["Hf", 0.0793, 0.1476, 0.7511], ["Hf", 0.884, 0.9446, 0.8089], ["O", 0.3171, 0.6756, 0.7909], ["O", 0.7646, 0.0262, 0.9132], ["O", 0.4112, 0.848, 0.8982], ["Hf", 0.6676, 0.6284, 0.7578], ["O", 0.5602, 0.7213, 0.8978], ["Hf", 0.0009, 0.9332, 0.872], ["O", 0.8438, 0.6653, 0.9544], ["O", 0.4323, 0.1749, 0.7891], ["Hf", 0.0432, 0.8274, 0.7653], ["O", 0.8743, 0.5, 0.9062], ["O", 0.6411, 0.5611, 0.8438], ["O", 0.9617, 0.619, 0.7836], ["O", 0.4343, 0.1014, 0.8447], ["Hf", 0.9097, 0.4409, 0.7586], ["O", 0.8374, 0.194, 0.9609], ["O", 0.1496, 0.8446, 0.9577], ["Hf", 0.7984, 0.3175, 0.9294], ["O", 0.1135, 0.857, 0.9016], ["N", 0.8332, 0.7752, 0.7792], ["Hf", 0.1902, 0.7089, 0.6977], ["O", 0.3996, 0.5558, 0.7147], ["O", 0.3062, 0.17, 0.6734], ["O", 0.1757, 0.9582, 0.8495], ["Hf", 0.182, 0.4935, 0.9355], ["O", 0.9881, 0.9383, 0.7306], ["Hf", 0.0086, 0.6725, 0.9292], ["O", 0.1304, 0.3133, 0.9586], ["O", 0.5238, 0.0084, 0.6708], ["Hf", 0.1575, 0.985, 0.6966], ["O", 0.9902, 0.9794, 0.6719], ["Hf", 0.8314, 0.934, 0.7022], ["Sc", 0.9929, 0.4615, 0.8721], ["Hf", 0.6834, 0.7463, 0.8607], ["O", 0.3193, 0.1691, 0.9631], ["O", 0.2047, 0.838, 0.7904], ["O", 0.583, 0.4358, 0.9032], ["Hf", 0.9601, 0.1414, 0.9355], ["O", 0.1075, 0.0194, 0.7851], ["O", 0.9188, 0.272, 0.8486], ["Hf", 0.3227, 0.9551, 0.8776], ["O", 0.3251, 0.6533, 0.958], ["N", 0.5161, 0.4903, 0.9572], ["O", 0.974, 0.589, 0.8423], ["Hf", 0.7688, 0.1177, 0.8718], ["N", 0.1713, 0.843, 0.6706], ["O", 0.5043, 0.4703, 0.6715], ["O", 0.2572, 0.3205, 0.8011], ["O", 0.821, 0.6481, 0.6714], ["Hf", 0.3358, 0.6481, 0.877], ["O", 0.0683, 0.1029, 0.8373], ["Hf", 0.1849, 0.0241, 0.9339], ["O", 0.1769, 0.3539, 0.7349], ["Sc", 0.0693, 0.2986, 0.818], ["O", 0.7619, 0.5046, 0.7381], ["O", 0.8209, 0.7629, 0.8953], ["O", 0.1697, 0.5141, 0.8463], ["O", 0.6845, 0.3395, 0.8377], ["O", 0.0917, 0.5319, 0.7306], ["Hf", 0.5611, 0.2953, 0.7559], ["O", 0.61, 0.4646, 0.7897], ["Hf", 0.5931, 0.1584, 0.813], ["O", 0.3207, 0.7932, 0.8435], ["Hf", 0.679, 0.4934, 0.6932], ["N", 0.3667, 0.7633, 0.7302], ["O", 0.172, 0.3381, 0.6735], ["Hf", 0.2605, 0.1308, 0.8212], ["N", 0.3685, 0.1262, 0.9051], ["Sc", 0.3605, 0.9194, 0.7541], ["O", 0.8452, 0.1953, 0.6719], ["O", 0.6565, 0.3192, 0.9594], ["Hf", 0.4849, 0.8237, 0.8149], ["Hf", 0.662, 0.1346, 0.6991], ["O", 0.9519, 0.1376, 0.7182], ["O", 0.6212, 0.0242, 0.8405], ["Hf", 0.5487, 0.2901, 0.8723], ["Hf", 0.2939, 0.5675, 0.751], ["O", 0.6686, 0.966, 0.7162], ["O", 0.5208, 0.1266, 0.7317], ["N", 0.6732, 0.2139, 0.8949], ["O", 0.0189, 0.0218, 0.9602], ["O", 0.0547, 0.4449, 0.7894], ["O", 0.9739, 0.3113, 0.9103], ["O", 0.4591, 0.6409, 0.8421], ["O", 0.5172, 0.9756, 0.7868], ["O", 0.1453, 0.6145, 0.9029], ["Hf", 0.5693, 0.8885, 0.9306], ["Hf", 0.0142, 0.3408, 0.6995], ["O", 0.0113, 0.5188, 0.9572], ["O", 0.8287, 0.9664, 0.8597], ["O", 0.6765, 0.8379, 0.6689], ["O", 0.4783, 0.5904, 0.775], ["Sc", 0.8071, 0.5787, 0.8208], ["Hf", 0.3293, 0.3438, 0.7007], ["O", 0.2464, 0.1647, 0.7278], ["O", 0.5105, 0.4024, 0.7271], ["O", 0.0675, 0.0804, 0.9057]]}, "structure_after_r2scan": {"lattice_angstrom": [[9.567, 5.524, 0.0], [-9.567, 5.524, 0.0], [0.0, 0.0, 44.519]], "sites_fractional": [["Ga", 0.0064, 0.504, 0.6316], ["Ga", 0.1685, 0.836, 0.6294], ["Ga", 0.9995, 0.9984, 0.6298], ["Ga", 0.1682, 0.3338, 0.6307], ["Ga", 0.3352, 0.6711, 0.6292], ["Ga", 0.3333, 0.1667, 0.6317], ["Ga", 0.5027, 0.4987, 0.6296], ["Ga", 0.6689, 0.8349, 0.628], ["Ga", 0.5009, 0.9999, 0.6299], ["Ga", 0.6686, 0.3307, 0.6308], ["Ga", 0.8364, 0.6681, 0.6303], ["Ga", 0.8361, 0.1703, 0.6301], ["N", 0.1684, 0.6681, 0.6151], ["N", 0.3369, 0.0043, 0.6157], ["N", 0.1667, 0.167, 0.6163], ["N", 0.3357, 0.5014, 0.6168], ["N", 0.502, 0.8347, 0.6148], ["N", 0.5017, 0.3309, 0.6163], ["N", 0.6678, 0.6657, 0.6155], ["N", 0.8364, 0.004, 0.6157], ["N", 0.6694, 0.1677, 0.6156], ["N", 0.8364, 0.4988, 0.6169], ["N", 0.9992, 0.8334, 0.6151], ["N", 0.0039, 0.3365, 0.6163], ["Ga", 0.1664, 0.6666, 0.5718], ["Ga", 0.334, 0.0011, 0.5722], ["Ga", 0.1668, 0.1667, 0.5723], ["Ga", 0.3336, 0.5002, 0.5723], ["Ga", 0.5, 0.8338, 0.5715], ["Ga", 0.5001, 0.3322, 0.5723], ["Ga", 0.667, 0.6663, 0.5718], ["Ga", 0.8343, 0.0011, 0.5719], ["Ga", 0.6669, 0.1669, 0.572], ["Ga", 0.834, 0.4997, 0.5726], ["Ga", 0.9997, 0.8331, 0.5718], ["Ga", 0.0007, 0.3342, 0.5723], ["N", 0.0, 0.5, 0.5575], ["N", 0.1667, 0.8333, 0.5575], ["N", 0.0, 0.0, 0.5575], ["N", 0.1667, 0.3333, 0.5575], ["N", 0.3333, 0.6667, 0.5575], ["N", 0.3333, 0.1667, 0.5575], ["N", 0.5, 0.5, 0.5575], ["N", 0.6667, 0.8333, 0.5575], ["N", 0.5, 0.0, 0.5575], ["N", 0.6667, 0.3333, 0.5575], ["N", 0.8333, 0.6667, 0.5575], ["N", 0.8333, 0.1667, 0.5575], ["Ga", 0.0, 0.5, 0.5136], ["Ga", 0.1667, 0.8333, 0.5136], ["Ga", 0.0, 0.0, 0.5136], ["Ga", 0.1667, 0.3333, 0.5136], ["Ga", 0.3333, 0.6667, 0.5136], ["Ga", 0.3333, 0.1667, 0.5136], ["Ga", 0.5, 0.5, 0.5136], ["Ga", 0.6667, 0.8333, 0.5136], ["Ga", 0.5, 0.0, 0.5136], ["Ga", 0.6667, 0.3333, 0.5136], ["Ga", 0.8333, 0.6667, 0.5136], ["Ga", 0.8333, 0.1667, 0.5136], ["N", 0.1667, 0.6667, 0.4992], ["N", 0.3333, 1.0, 0.4992], ["N", 0.1667, 0.1667, 0.4992], ["N", 0.3333, 0.5, 0.4992], ["N", 0.5, 0.8333, 0.4992], ["N", 0.5, 0.3333, 0.4992], ["N", 0.6667, 0.6667, 0.4992], ["N", 0.8333, 1.0, 0.4992], ["N", 0.6667, 0.1667, 0.4992], ["N", 0.8333, 0.5, 0.4992], ["N", 0.0, 0.8333, 0.4992], ["N", 1.0, 0.3333, 0.4992], ["Ga", 0.1667, 0.6667, 0.4552], ["Ga", 0.3333, 1.0, 0.4552], ["Ga", 0.1667, 0.1667, 0.4552], ["Ga", 0.3333, 0.5, 0.4552], ["Ga", 0.5, 0.8333, 0.4552], ["Ga", 0.5, 0.3333, 0.4552], ["Ga", 0.6667, 0.6667, 0.4552], ["Ga", 0.8333, 1.0, 0.4552], ["Ga", 0.6667, 0.1667, 0.4552], ["Ga", 0.8333, 0.5, 0.4552], ["Ga", 0.0, 0.8333, 0.4552], ["Ga", 1.0, 0.3333, 0.4552], ["N", 0.0, 0.5, 0.4408], ["N", 0.1667, 0.8333, 0.4408], ["N", 0.0, 0.0, 0.4408], ["N", 0.1667, 0.3333, 0.4408], ["N", 0.3333, 0.6667, 0.4408], ["N", 0.3333, 0.1667, 0.4408], ["N", 0.5, 0.5, 0.4408], ["N", 0.6667, 0.8333, 0.4408], ["N", 0.5, 0.0, 0.4408], ["N", 0.6667, 0.3333, 0.4408], ["N", 0.8333, 0.6667, 0.4408], ["N", 0.8333, 0.1667, 0.4408], ["Ga", 0.0, 0.5, 0.3969], ["Ga", 0.1667, 0.8333, 0.3969], ["Ga", 0.0, 0.0, 0.3969], ["Ga", 0.1667, 0.3333, 0.3969], ["Ga", 0.3333, 0.6667, 0.3969], ["Ga", 0.3333, 0.1667, 0.3969], ["Ga", 0.5, 0.5, 0.3969], ["Ga", 0.6667, 0.8333, 0.3969], ["Ga", 0.5, 0.0, 0.3969], ["Ga", 0.6667, 0.3333, 0.3969], ["Ga", 0.8333, 0.6667, 0.3969], ["Ga", 0.8333, 0.1667, 0.3969], ["N", 0.1667, 0.6667, 0.3825], ["N", 0.3333, 1.0, 0.3825], ["N", 0.1667, 0.1667, 0.3825], ["N", 0.3333, 0.5, 0.3825], ["N", 0.5, 0.8333, 0.3825], ["N", 0.5, 0.3333, 0.3825], ["N", 0.6667, 0.6667, 0.3825], ["N", 0.8333, 1.0, 0.3825], ["N", 0.6667, 0.1667, 0.3825], ["N", 0.8333, 0.5, 0.3825], ["N", 0.0, 0.8333, 0.3825], ["N", 1.0, 0.3333, 0.3825], ["H", 0.3333, 1.0, 0.3596], ["H", 0.1667, 0.1667, 0.3596], ["H", 0.3333, 0.5, 0.3596], ["H", 0.5, 0.8333, 0.3596], ["H", 0.6667, 0.6667, 0.3596], ["H", 0.6667, 0.1667, 0.3596], ["H", 0.8333, 0.5, 0.3596], ["H", 0.0, 0.8333, 0.3596], ["H", 1.0, 0.3333, 0.3596], ["Ga", 0.0007, 0.5025, 0.9999], ["Ga", 0.1651, 0.8341, 0.9993], ["Ga", 0.9974, 0.9991, 0.0015], ["Ga", 0.1628, 0.3294, 0.0005], ["Ga", 0.3337, 0.6662, 0.999], ["Ga", 0.3298, 0.1656, 0.0041], ["Ga", 0.4994, 0.5004, 0.9984], ["Ga", 0.6636, 0.8286, 0.998], ["Ga", 0.5001, 0.9968, 0.9995], ["Ga", 0.664, 0.3313, 0.0018], ["Ga", 0.8312, 0.6661, 0.9977], ["Ga", 0.8297, 0.1686, 0.002], ["N", 0.1668, 0.6688, 0.0138], ["N", 0.3326, 0.9975, 0.0142], ["N", 0.1628, 0.1658, 0.016], ["N", 0.3308, 0.4971, 0.0137], ["N", 0.4988, 0.8301, 0.0144], ["N", 0.4989, 0.333, 0.0152], ["N", 0.6676, 0.665, 0.0141], ["N", 0.8296, 0.9994, 0.0139], ["N", 0.6627, 0.1652, 0.0153], ["N", 0.8326, 0.5005, 0.0133], ["N", 0.9968, 0.8311, 0.0139], ["N", 0.9993, 0.3362, 0.0148], ["Ga", 0.1674, 0.6673, 0.0578], ["Ga", 0.3336, 0.9987, 0.0583], ["Ga", 0.1657, 0.167, 0.0592], ["Ga", 0.3336, 0.4999, 0.0577], ["Ga", 0.5002, 0.8326, 0.0578], ["Ga", 0.5004, 0.3345, 0.0587], ["Ga", 0.6671, 0.6667, 0.0576], ["Ga", 0.832, 0.999, 0.058], ["Ga", 0.6656, 0.166, 0.0588], ["Ga", 0.8337, 0.501, 0.0579], ["Ga", 0.9992, 0.8323, 0.058], ["Ga", 0.0004, 0.3342, 0.0585], ["N", 0.0, 0.5, 0.0727], ["N", 0.1667, 0.8333, 0.0727], ["N", 0.0, 0.0, 0.0727], ["N", 0.1667, 0.3333, 0.0727], ["N", 0.3333, 0.6667, 0.0727], ["N", 0.3333, 0.1667, 0.0727], ["N", 0.5, 0.5, 0.0727], ["N", 0.6667, 0.8333, 0.0727], ["N", 0.5, 0.0, 0.0727], ["N", 0.6667, 0.3333, 0.0727], ["N", 0.8333, 0.6667, 0.0727], ["N", 0.8333, 0.1667, 0.0727], ["Ga", 0.0, 0.5, 0.1167], ["Ga", 0.1667, 0.8333, 0.1167], ["Ga", 0.0, 0.0, 0.1167], ["Ga", 0.1667, 0.3333, 0.1167], ["Ga", 0.3333, 0.6667, 0.1167], ["Ga", 0.3333, 0.1667, 0.1167], ["Ga", 0.5, 0.5, 0.1167], ["Ga", 0.6667, 0.8333, 0.1167], ["Ga", 0.5, 0.0, 0.1167], ["Ga", 0.6667, 0.3333, 0.1167], ["Ga", 0.8333, 0.6667, 0.1167], ["Ga", 0.8333, 0.1667, 0.1167], ["N", 0.1667, 0.6667, 0.1311], ["N", 0.3333, 1.0, 0.1311], ["N", 0.1667, 0.1667, 0.1311], ["N", 0.3333, 0.5, 0.1311], ["N", 0.5, 0.8333, 0.1311], ["N", 0.5, 0.3333, 0.1311], ["N", 0.6667, 0.6667, 0.1311], ["N", 0.8333, 1.0, 0.1311], ["N", 0.6667, 0.1667, 0.1311], ["N", 0.8333, 0.5, 0.1311], ["N", 0.0, 0.8333, 0.1311], ["N", 1.0, 0.3333, 0.1311], ["Ga", 0.1667, 0.6667, 0.175], ["Ga", 0.3333, 1.0, 0.175], ["Ga", 0.1667, 0.1667, 0.175], ["Ga", 0.3333, 0.5, 0.175], ["Ga", 0.5, 0.8333, 0.175], ["Ga", 0.5, 0.3333, 0.175], ["Ga", 0.6667, 0.6667, 0.175], ["Ga", 0.8333, 1.0, 0.175], ["Ga", 0.6667, 0.1667, 0.175], ["Ga", 0.8333, 0.5, 0.175], ["Ga", 0.0, 0.8333, 0.175], ["Ga", 1.0, 0.3333, 0.175], ["N", 0.0, 0.5, 0.1894], ["N", 0.1667, 0.8333, 0.1894], ["N", 0.0, 0.0, 0.1894], ["N", 0.1667, 0.3333, 0.1894], ["N", 0.3333, 0.6667, 0.1894], ["N", 0.3333, 0.1667, 0.1894], ["N", 0.5, 0.5, 0.1894], ["N", 0.6667, 0.8333, 0.1894], ["N", 0.5, 0.0, 0.1894], ["N", 0.6667, 0.3333, 0.1894], ["N", 0.8333, 0.6667, 0.1894], ["N", 0.8333, 0.1667, 0.1894], ["Ga", 0.0, 0.5, 0.2334], ["Ga", 0.1667, 0.8333, 0.2334], ["Ga", 0.0, 0.0, 0.2334], ["Ga", 0.1667, 0.3333, 0.2334], ["Ga", 0.3333, 0.6667, 0.2334], ["Ga", 0.3333, 0.1667, 0.2334], ["Ga", 0.5, 0.5, 0.2334], ["Ga", 0.6667, 0.8333, 0.2334], ["Ga", 0.5, 0.0, 0.2334], ["Ga", 0.6667, 0.3333, 0.2334], ["Ga", 0.8333, 0.6667, 0.2334], ["Ga", 0.8333, 0.1667, 0.2334], ["N", 0.1667, 0.6667, 0.2477], ["N", 0.3333, 1.0, 0.2477], ["N", 0.1667, 0.1667, 0.2477], ["N", 0.3333, 0.5, 0.2477], ["N", 0.5, 0.8333, 0.2477], ["N", 0.5, 0.3333, 0.2477], ["N", 0.6667, 0.6667, 0.2477], ["N", 0.8333, 1.0, 0.2477], ["N", 0.6667, 0.1667, 0.2477], ["N", 0.8333, 0.5, 0.2477], ["N", 0.0, 0.8333, 0.2477], ["N", 1.0, 0.3333, 0.2477], ["H", 0.3333, 1.0, 0.2706], ["H", 0.1667, 0.1667, 0.2706], ["H", 0.3333, 0.5, 0.2706], ["H", 0.5, 0.8333, 0.2706], ["H", 0.6667, 0.6667, 0.2706], ["H", 0.6667, 0.1667, 0.2706], ["H", 0.8333, 0.5, 0.2706], ["H", 0.0, 0.8333, 0.2706], ["H", 1.0, 0.3333, 0.2706], ["O", 0.8357, 0.3065, 0.7231], ["O", 0.3923, 0.3079, 0.8438], ["Hf", 0.5074, 0.7603, 0.7001], ["O", 0.5164, 0.9864, 0.959], ["Hf", 0.6618, 0.655, 0.9314], ["O", 0.3449, 0.7008, 0.6706], ["O", 0.666, 0.8307, 0.8161], ["Hf", 0.4529, 0.4754, 0.8154], ["O", 0.0415, 0.5133, 0.6733], ["O", 0.8818, 0.7914, 0.8374], ["Hf", 0.488, 0.313, 0.9388], ["N", 0.1697, 0.8519, 0.7292], ["O", 0.2875, 0.4854, 0.9022], ["O", 0.6684, 0.3256, 0.6741], ["Hf", 0.1318, 0.6442, 0.8124], ["O", 0.6823, 0.7325, 0.7193], ["O", 0.7152, 0.2897, 0.7782], ["O", 0.9423, 0.133, 0.787], ["N", 0.6558, 0.804, 0.9562], ["Hf", 0.0779, 0.1495, 0.7516], ["Hf", 0.8775, 0.9414, 0.8084], ["O", 0.3095, 0.6712, 0.7906], ["O", 0.7612, 0.0277, 0.9129], ["O", 0.4072, 0.8461, 0.8976], ["Hf", 0.6621, 0.6254, 0.7572], ["O", 0.5557, 0.719, 0.8979], ["Hf", 0.995, 0.9321, 0.8717], ["O", 0.8399, 0.6646, 0.9543], ["O", 0.4222, 0.1682, 0.7885], ["Hf", 0.0401, 0.8262, 0.7649], ["O", 0.869, 0.4977, 0.9062], ["O", 0.6354, 0.5603, 0.8426], ["O", 0.9585, 0.6183, 0.7831], ["O", 0.4259, 0.0965, 0.844], ["Hf", 0.9028, 0.4388, 0.7585], ["O", 0.833, 0.1903, 0.9608], ["O", 0.146, 0.8427, 0.9575], ["Hf", 0.7938, 0.3137, 0.9291], ["O", 0.1078, 0.8552, 0.9012], ["N", 0.8279, 0.7694, 0.7794], ["Hf", 0.1875, 0.7089, 0.6975], ["O", 0.3979, 0.5569, 0.7146], ["O", 0.3054, 0.1711, 0.6732], ["O", 0.1674, 0.9545, 0.8489], ["Hf", 0.1749, 0.4901, 0.9351], ["O", 0.9858, 0.9402, 0.731], ["Hf", 0.0041, 0.6711, 0.9287], ["O", 0.1273, 0.3119, 0.9585], ["O", 0.5251, 0.0106, 0.6704], ["Hf", 0.1553, 0.9868, 0.6967], ["O", 0.9886, 0.9811, 0.672], ["Hf", 0.8301, 0.9367, 0.7026], ["Sc", 0.9827, 0.4588, 0.8715], ["Hf", 0.6769, 0.7433, 0.8605], ["O", 0.3175, 0.1668, 0.9626], ["O", 0.2003, 0.8367, 0.7899], ["O", 0.5771, 0.4316, 0.9026], ["Hf", 0.9569, 0.1401, 0.935], ["O", 0.1012, 0.0165, 0.7851], ["O", 0.9104, 0.2682, 0.8485], ["Hf", 0.3146, 0.9505, 0.8769], ["O", 0.3189, 0.6494, 0.9578], ["N", 0.5136, 0.4886, 0.9569], ["O", 0.9663, 0.5871, 0.8416], ["Hf", 0.7601, 0.1124, 0.8711], ["N", 0.1705, 0.8454, 0.6705], ["O", 0.5032, 0.4705, 0.6713], ["O", 0.2498, 0.3168, 0.8001], ["O", 0.818, 0.6475, 0.6712], ["Hf", 0.3276, 0.6449, 0.8767], ["O", 0.0614, 0.1004, 0.8371], ["Hf", 0.1817, 0.0224, 0.9334], ["O", 0.1739, 0.3549, 0.7346], ["Sc", 0.0618, 0.2955, 0.8181], ["O", 0.761, 0.5074, 0.7377], ["O", 0.8153, 0.7588, 0.8948], ["O", 0.1613, 0.5107, 0.8462], ["O", 0.6759, 0.3322, 0.8371], ["O", 0.0875, 0.5313, 0.7306], ["Hf", 0.5514, 0.2908, 0.756], ["O", 0.6022, 0.4604, 0.7891], ["Hf", 0.5848, 0.1541, 0.8126], ["O", 0.3118, 0.7886, 0.843], ["Hf", 0.6778, 0.4924, 0.6932], ["N", 0.3631, 0.764, 0.7299], ["O", 0.1703, 0.3384, 0.6732], ["Hf", 0.253, 0.1265, 0.8209], ["N", 0.3617, 0.1227, 0.9041], ["Sc", 0.3583, 0.9219, 0.7535], ["O", 0.8446, 0.1941, 0.6718], ["O", 0.654, 0.3181, 0.9592], ["Hf", 0.4782, 0.8201, 0.8145], ["Hf", 0.6606, 0.1354, 0.6992], ["O", 0.9506, 0.1399, 0.7186], ["O", 0.6116, 0.0187, 0.8403], ["Hf", 0.5412, 0.2864, 0.8717], ["Hf", 0.2907, 0.5682, 0.7507], ["O", 0.6669, 0.9676, 0.7163], ["O", 0.5162, 0.126, 0.7309], ["N", 0.6688, 0.2118, 0.8945], ["O", 0.015, 0.0213, 0.9601], ["O", 0.045, 0.44, 0.7894], ["O", 0.9726, 0.3126, 0.9105], ["O", 0.4521, 0.638, 0.842], ["O", 0.511, 0.9714, 0.7864], ["O", 0.1394, 0.613, 0.9025], ["Hf", 0.565, 0.8883, 0.9301], ["Hf", 0.0131, 0.3419, 0.6998], ["O", 0.0074, 0.5183, 0.9572], ["O", 0.8212, 0.963, 0.8594], ["O", 0.6756, 0.8406, 0.669], ["O", 0.4741, 0.5901, 0.7748], ["Sc", 0.8046, 0.5864, 0.8194], ["Hf", 0.3277, 0.3451, 0.7008], ["O", 0.2456, 0.1667, 0.728], ["O", 0.5094, 0.4035, 0.7267], ["O", 0.0634, 0.0793, 0.9054]]}, "definitions": "The barrier for holes is the channel's valence edge less the insulator's, and that for electrons is the insulator's conduction edge less the channel's. By our own rule, the glass's valence edge passes over one filled level for every 20 anions, which in oxides usually puts it 0.2 to 0.7 eV under the highest, and with nitrogen can put it further. Its conduction edge passes over up to as many empty levels that are spread over fewer than ten atoms.", "run_times": ["r²SCAN and HSE06 on the channel's crystal (4 atoms): 11 s on 16 vCPUs (Intel Xeon).", "melt, quench and vibrations of the glass with PET-MAD, 6 runs (103 atoms): 1,043 to 2,090 s each on 4 vCPUs (AMD EPYC, Intel Xeon).", "r²SCAN relaxation of the glass in the DFT code, 6 runs (103 atoms): 337 to 747 s each on 16 vCPUs (AMD EPYC, Intel Xeon).", "levels of the glass in the DFT code, once with HSE06 and twice with dielectric-dependent PBE0, 6 runs (103 atoms): 491 to 1,050 s each on 16 vCPUs (AMD EPYC, Intel Xeon).", "melt and quench of the insulator on the channel with PET-MAD, 10 runs (285 atoms): 901 to 3,392 s each on 16 vCPUs (AMD EPYC, Intel Xeon).", "r²SCAN relaxation of the stack in the DFT code, 10 runs (375 atoms): 395 to 2,029 s each on 16 vCPUs (AMD EPYC, Intel Xeon)."]}